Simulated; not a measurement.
{"formula": "Ba3WO6", "space_group": "Fm-3m", "property": "orbital make-up of the electronic states", "method": {"name": "r²SCAN, with Löwdin's projections of the states", "program": "our DFT code", "known_error": "In our tests on 61 crystals, our DFT code and VASP agreed within 0.05 eV on a centre and 1 point on a share nine times in ten, but another choice of orbitals often changes a share by 10 to 60% of itself, and typically moves a centre by 0.1 eV, or by 0.3 for an early metal's d and 0.7 for a metal's p."}, "notes": ["Our DFT code projects the states on free atoms' orbitals, made orthogonal by Löwdin's method, and our own script averages over energy, so counts and shares are approximate.", "A shell's centre is the mean energy of the middle 80% of its filled states, over all its element's atoms, and its marks are the means around their 10% and 90% points. Its count includes its share of the bonds, so a formally empty shell has one too.", "What a shell has below the lowest energy that is counted, as in the 2s bands of N, O and F, is left out, so its count can be short.", "Energies are from the valence-band top, and states are counted down to −12 eV, or −17 for Ba 5p. A shell may have gaps between its marks, so its centre is a mean and needn't be a level. Weight in a distant band can pull a mark far out, and the centre too.", "The shares of the highest filled and the lowest empty state are means over any states that are degenerate with them. Those within 0.3 eV can differ, since a flatter band nearby can outweigh that state.", "The rest of the states lies in shells that aren't named, such as most elements' outer s, or in no orbital, as between the atoms. Most metals' empty p shells aren't projected on, so their neighbours' counts and shares take in part of that weight.", "The empty d shell of Ba is projected on for the shares, and not for the counts.", "The d shell of Ba is wide enough to take in part of the neighbours' states, so its weight in the filled states can be too high.", "These states are calculated without spin–orbit coupling, which would split Ba 5p and W 5d.", "The remaining notes are on the crystal's structure and ground state.", "A real form can lie above another if it is made at high pressure or temperature. DFT can also misrank two forms, as r²SCAN puts rutile above anatase, and hcp Co above bcc.", "In a wide-gap oxide of Ti, V, Nb, Ta, Mo or W, the gap in r²SCAN is typically 0 to 15% below the measured edge of absorption, by our tests."], "structure": {"cell": {"a": 8.853}, "sites": [["Ba", "4a", 0, 0, 0], ["Ba", "8c", 0.25, 0.25, 0.25], ["W", "4b", 0.5, 0.5, 0.5], ["O", "24e", 0.2831, 0, 0]], "relaxed_in": "r²SCAN", "starting_structure": "a calculated one from the Materials Project"}, "values": {"filled_shells": {"Ba 5p": {"electrons_per_atom": 5.9, "centre_eV": -11.2, "lower_mark_eV": -11.9, "upper_mark_eV": -9.0}, "W 5d": {"electrons_per_atom": 3.0, "centre_eV": -3.76, "lower_mark_eV": -4.1, "upper_mark_eV": -3.5}, "O 2p": {"electrons_per_atom": 5.2, "centre_eV": -1.67, "lower_mark_eV": -3.9, "upper_mark_eV": -0.2}}, "shares_within_0.3_eV_of_the_valence_band_top_percent": {"O 2p": 94, "Ba 5d": 2, "the rest": 4}, "shares_within_0.3_eV_of_the_conduction_band_bottom_percent": {"W 5d": 54, "Ba 5d": 33, "O 2p": 8, "the rest": 4}, "shares_of_the_highest_filled_state_percent": {"O 2p": 99, "the rest": 1}, "shares_of_the_lowest_empty_state_percent": {"W 5d": 56, "Ba 5d": 36, "O 2p": 5, "the rest": 4}}, "ground_state": {"method": "r²SCAN", "program": "our DFT code", "energy_above_hull_meV_per_atom": 106, "magnetic_order": "none"}, "notes_on_the_results": {"notes": ["The highest energy at which Ba 5p holds most of the states is −9.60 eV, and the next band begins 5.30 eV above that.", "The remaining notes are on the crystal's structure and ground state.", "The crystal lies 106 meV per atom above another structure of this formula, one built by analogy with a form of Sr₃WO₆, in space group P1."]}, "run_times": {"this_property": ["Our DFT code, r²SCAN single point with density of states, 2 runs (10 atoms, 5×5×5 k-mesh, 11×11×11 k-mesh for the density of states): 4 to 10 s each on 16 vCPUs.", "Of these, the runs added for the analysis of the shells used 64 vCPU-seconds.", "Of these, the runs added for the analysis of the band edges used 2.7 vCPU-minutes."]}}